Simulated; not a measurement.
{"formula": "Ta2V3Pt", "space_group": "P6_3/mmc", "property": "relaxed structure and formation energy", "method": {"name": "r²SCAN", "program": "our DFT code", "known_error": "On alloys and other crystals with few anions or none in our tests, it missed measured formation enthalpies by 0.05 eV per atom and volumes by 1.5% on average. Its competing phases and elements may have used any of our builds. Put on one zero, their energies agreed within 0.13 meV per atom in nine of ten, but about one magnetic run in fifty ended in another state."}, "notes": ["A learned potential took the relaxation's first steps, and DFT finished it. No distortion of lower symmetry was looked for, except any that an order of spins or orbitals brings, so the crystal may be unstable against one.", "The values with spin–orbit coupling rest on a further run, with no atom moved. All the others leave it out. In our tests on six compounds, our DFT code and VASP differed by 0.01 eV per atom on average in the coupling's effect on the formation energy.", "The hull is built from a list of measured and predicted phases of these elements, in the same method. Most of those were relaxed by a learned potential and then loosely by DFT, which in a few left the potential's cell as it was.", "In our tests the cohesive energies of 22 transition metals missed by 0.4 eV per atom on average, and a compound carries its elements' errors in proportion.", "The states at the Fermi level are averaged over about 0.1 eV.", "The formation energy is relative to bcc Ta, bcc V and fcc Pt.", "Our list of phases has no other structure of this formula, so none was compared."], "values": {"formation_energy_eV_per_atom": -0.397, "energy_above_hull_meV_per_atom": 0, "cohesive_energy_eV_per_atom": 6.33, "band_gap_eV": 0.0, "states_at_fermi_level_per_eV_per_atom": 0.8, "unenhanced_sommerfeld_coefficient_mJ_per_K2_per_mol_of_atoms": 1.89, "density_g_per_cm3": 12.97, "volume_Å3_per_atom": 15.14, "magnetic_order": "none", "formation_energy_with_spin_orbit_eV_per_atom": -0.409, "band_gap_with_spin_orbit_eV": 0.0, "states_at_fermi_level_with_spin_orbit_per_eV_per_atom": 0.86, "dimensions_of_bonding": 3, "is_polar": false, "nearest_neighbours_Å": {"V–V": 2.38, "V–Pt": 2.59, "Ta–Pt": 2.93}, "neighbours": {"Ta": "3 Pt at 2.93 Å, 9 V (3 at 2.94 and 6 at 2.97 Å) and 4 Ta (3 at 3.05 and 1 at 3.21 Å)", "V": "4 V (2 at 2.38 and 2 at 2.61 Å), 2 Pt at 2.59 Å and 6 Ta (2 at 2.94 and 4 at 2.97 Å) [icosahedron]", "Pt": "6 V at 2.59 Å and 6 Ta at 2.93 Å [icosahedron]"}, "lowest_mixture_of_other_formulas": [{"formula": "V13Pt3", "space_group": "Fm-3", "share_of_atoms": 0.524, "formation_energy_eV_per_atom": -0.419, "structure_is_from": "our own calculations"}, {"formula": "Ta13Pt3", "space_group": "Pmmm", "share_of_atoms": 0.365, "formation_energy_eV_per_atom": -0.381, "structure_is_from": "our own calculations"}, {"formula": "TaV2", "space_group": "P6_3/mmc", "share_of_atoms": 0.111, "formation_energy_eV_per_atom": -0.136, "structure_is_by_analogy": true}], "energy_above_that_mixture_meV_per_atom": -24}, "structure": {"cell": {"a": 4.993, "c": 8.416}, "sites": [["Ta", "4f", "1/3", "2/3", 0.0595], ["V", "6h", 0.8254, 0.6508, 0.25], ["Pt", "2a", 0, 0, 0]], "relaxed_in": "r²SCAN", "before_relaxation": {"source": "a guess, made by putting other elements into another crystal's structure, and relaxing or resizing it with learned potentials", "space_group": "P6_3/mmc", "cell": {"a": 4.982, "c": 8.428}, "sites": [["Ta", "4f", "1/3", "2/3", 0.0623], ["V", "6h", 0.8244, 0.6488, 0.25], ["Pt", "2a", 0, 0, 0]]}}, "notes_on_the_results": {"notes": ["The TaV₂ in the mixture lies 15 meV per atom below a measured form, which is in space group Fd-3m (COD 1527465).", "The relaxed crystal is itself among the listed phases, one built by analogy with a form of Ta₂PtAl₃.", "No lower state came from starting with parallel or opposed spins."]}, "run_times": {"relaxation_and_ground_state": ["The learned potential PET-OMat, first guess at the structure, which DFT may not use (12 atoms): 13 s on 4 vCPUs (AMD EPYC).", "Our DFT code, r²SCAN single point, 8 runs (12 atoms): from 7 s (240 k-points, light settings) to 21 s (245 k-points, spin-polarised, light settings) on 4 vCPUs (AMD EPYC), summing to 1.8 min.", "Our DFT code, r²SCAN single point, 4 runs (spin-polarised, light settings): from 12 s (12 atoms, 245 k-points) to 33 s (24 atoms, 120 k-points) on 16 vCPUs, summing to 91 s.", "Our DFT code, r²SCAN relaxation (12 atoms, 320 k-points, 4 steps): 10 s on 16 vCPUs (AMD EPYC).", "Our DFT code, r²SCAN single point with band energies (12 atoms, 320 k-points, bands at 125 k-points): 10 s on 16 vCPUs (Intel Xeon).", "Our DFT code, r²SCAN single point with density of states (12 atoms, 144 k-points, 1,152-point k-mesh for the density of states): 17 s on 4 vCPUs (AMD EPYC).", "Our DFT code, r²SCAN+SOC single point with density of states (12 atoms, 144 k-points, 1,152-point k-mesh for the density of states): 25 s on 16 vCPUs (AMD EPYC).", "Together these used 46 vCPU-minutes."]}}